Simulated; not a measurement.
{"formula": "Ni2FeNbO6", "space_group": "R3", "property": "spontaneous polarisation and its reversal", "method": {"name": "r²SCAN+U (U = 2.4 eV on Ni and 2.5 eV on Fe), with a search for a non-polar structure from which the Berry phase could be followed, at 0 K", "program": "The DFT code, with our own scripts for that search", "known_error": "The error of these figures isn't known, since our tests against measurement counted no such run."}, "notes": ["Of five far references that were found, DFT was given only the one that a learned potential, PET-OMat, chose after relaxing each itself. No value here is the potential's.", "References were sought only in the cell of the crystal's magnetic order. An antipolar order that needs a larger cell wasn't tried, and could lie far lower, even below the crystal.", "The search can miss a real ferroelectric, as in our tests it did NaNO₂, which reverses by turning its groups.", "The remaining notes are on the crystal's structure and ground state.", "In our tests on oxides, the gap in r²SCAN with a U missed measured ones by 0.5 eV on average, and was about as often too wide as too narrow.", "r²SCAN+U can choose the wrong magnetic order, or give one to a crystal that really has none."], "caution": "Some of these results are doubtful; see the notes after them.", "structure": {"cell": {"a": 5.095, "c": 13.968}, "sites": [["Ni", "3a", 0, 0, 0], ["Ni", "3a", 0, 0, 0.4974], ["Fe", "3a", 0, 0, 0.7064], ["Nb", "3a", 0, 0, 0.2034], ["O", "9b", 0.0309, 0.3474, 0.2659], ["O", "9b", 0.0356, 0.6787, 0.7671]], "relaxed_in": "r²SCAN+U (U = 2.4 eV on Ni and 2.5 eV on Fe)", "starting_structure": "a calculated one from the Alexandria database"}, "values": {"spontaneous_polarisation_μC_per_cm2": null, "switching_barrier_upper_bound_meV_per_atom": null, "polar_well_depth_upper_bound_meV_per_atom": null, "ideal_switching_field_upper_bound_MV_per_cm": null}, "ground_state": {"method": "r²SCAN+U", "program": "dft", "energy_above_hull_meV_per_atom": 39, "magnetic_order": "antiferromagnetic"}, "notes_on_the_results": {"notes": ["This run failed a check, so its figures are only in these notes, as calculated, and aren't given as values. The non-polar structure that was found is so distant that, without a firm path to it, it says little of the polar well.", "No polarisation or barrier is given. The reference is a non-polar structure halfway to the reversed crystal, but its moments aren't the crystal's. Each atom is taken straight to a nearby place of its kind in the reversed copy, so routes on which a group turns far, and most on which layers slide, aren't tried.", "Relaxed with its symmetry held, the reference has space group P-1, and came out 279 meV per atom above the crystal.", "With its own axes and origin, it has a = 5.507 Å, b = 5.652 Å, c = 5.693 Å, alpha = 119.44°, beta = 90.89° and gamma = 117.72°, with Ni at 1a (0, 0, 0), Ni at 1b (0, 0, 0.5), Fe at 1e (0.5, 0.5, 0), Nb at 1g (0, 0.5, 0.5), O at 2i (0.2255, 0.4549, 0.229), O at 2i (0.2277, 0.4529, 0.724) and O at 2i (0.2409, 0.9934, 0.7329).", "The search found only far references, which take a large shear, or a shift of over 1.2 Å for some atom or 0.56 Å as a root mean square. A real crystal may well not switch by so long a route."]}, "run_times": {"this_property": ["The learned potential PET-OMat, screening of polarisation-switching paths (20 atoms, 5 paths): 37 s on 4 vCPUs (AMD EPYC).", "r²SCAN+U relaxation, 2 runs (20 atoms, spin-polarised): 67 s (40 k-points, 8 steps) and 1.8 min (60 k-points, 10 steps) on 16 vCPUs (Intel Xeon).", "r²SCAN+U single point (20 atoms, 168 k-points, spin-polarised): 89 s on 16 vCPUs (Intel Xeon).", "r²SCAN+U single point with band energies, 2 runs (20 atoms, 168 k-points, spin-polarised): 2.1 min (bands at 145 k-points) and 2.8 min (bands at 15 k-points) on 16 vCPUs (Intel Xeon).", "Together these used 2.5 vCPU-hours."]}}